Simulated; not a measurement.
{"material": "amorphous Al₀.₇Be₀.₃O₁.₃₅ on 4H-SiC", "family": "amorphous insulators on GaN and silicon carbide", "design": {"channel": "4H-SiC", "host": "Al", "guest": "Be", "share": 0.3, "nitrogen": 0}, "what": "one periodic stack of amorphous Al₀.₇Be₀.₃O₁.₃₅ and 4H-SiC(0001), with two interfaces", "formula": "Al36Be15C120H24O81Si120", "method": "Quenched from the melt with the learned potential PET-MAD, and partly relaxed in r²SCAN with the channel's inner planes held. The barriers use this stack's line-up, HSE06 edges for the channel, and dielectric-dependent PBE0 edges for the vibrating glass. The channel is two mirrored halves, whose backs are capped with hydrogen and face each other across a gap.", "check_against_measurements": {"summary": "Barriers for holes were compared with 18 photoemission values from three groups, mostly of simple oxides on GaN. A change of insulator within one group's values was 0.63 eV off, against 1.03 eV for predicting no change, but among the metal oxides alone it was hardly better than predicting no change. Barriers for electrons failed the same check (1.6 eV off, no better than no change), and oxynitrides, the interface's own dipole and the other properties are unchecked.", "properties": {"barrier for holes": {"bar": "missed, with an error in a change of 0.63 eV, where 0.5 was allowed and predicting no change gives 1.03", "least_change_taken_as_resolved": "0.65 eV"}}, "failed": {"barrier for electrons": "an error in a change of 1.63 eV, against a bar of 0.50 and 1.60 for predicting no change"}}, "known_limit": "Against 12 measured cases on GaN and SiC, ten of this method's conduction edges were within about 0.8 eV, as often high as low. MgO's was about 3 eV too low, and that of an oxide of Al and Ti 1.5 eV too high. So a change in the barrier for electrons between insulators was no better than predicting none.", "caveats": ["By our own rule, a cell is partly crystallised if its cations' strongest Bragg peak is over half a perfect crystal's. Glassy ones have 0.15 to 0.4 of it, and some lie between.", "The hybrid's gaps of these glasses can miss those of real films by about 2 eV either way. Silica's is 9.9 eV against a measured 8.9 (Afanas'ev and Stesmans, 2000), and MgO's barriers on GaN are 2.3 eV for holes and 0.1 for electrons, against a measured 1.2 and 2.8 (Supardan and colleagues, 2019)."], "against_photoemission": "This very pair wasn't compared. In the check's Al₂O₃ on 4H-SiC, the insulator's conduction edge over the channel's valence edge is 0.82 eV below one group's measured value, and the barrier for holes is 0.71 eV above one group's measured value. This design may miss by another amount.", "quench_ps": 13.8, "partly_crystallised": false, "strongest_bragg_peak_of_the_cations": 0.233, "barriers_ev": {"electrons": 0.588, "holes": 3.743}, "r2scan_gap_at_one_k_point_ev": 2.06, "largest_force_left_ev_angstrom": 0.059, "structure_from_learned_potential": {"lattice_angstrom": [[9.228, 5.328, 0.0], [-9.228, 5.328, 0.0], [0.0, 0.0, 44.325]], "sites_fractional": [["Si", 0.9963, 0.4944, 0.6172], ["Si", 0.1672, 0.8297, 0.6197], ["Si", 0.0015, 0.0036, 0.6185], ["Si", 0.1684, 0.337, 0.6172], ["Si", 0.3345, 0.6644, 0.6172], ["Si", 0.3319, 0.1648, 0.618], ["Si", 0.4959, 0.4985, 0.6203], ["Si", 0.6704, 0.8336, 0.6172], ["Si", 0.5014, 0.999, 0.617], ["Si", 0.6646, 0.328, 0.6198], ["Si", 0.839, 0.6696, 0.6201], ["Si", 0.8357, 0.168, 0.6172], ["C", 0.1655, 0.6636, 0.6046], ["C", 0.333, 0.9971, 0.6046], ["C", 0.1671, 0.1681, 0.6041], ["C", 0.3341, 0.5003, 0.603], ["C", 0.5006, 0.8327, 0.6035], ["C", 0.5008, 0.3327, 0.6055], ["C", 0.6686, 0.6643, 0.6057], ["C", 0.8356, 0.0012, 0.6037], ["C", 0.6672, 0.1657, 0.6039], ["C", 0.8302, 0.4979, 0.605], ["C", 0.0036, 0.8366, 0.605], ["C", 0.0005, 0.3328, 0.6028], ["Si", 0.1663, 0.666, 0.5616], ["Si", 0.3327, 0.999, 0.5616], ["Si", 0.1666, 0.1668, 0.5615], ["Si", 0.3336, 0.5001, 0.5611], ["Si", 0.4999, 0.8331, 0.5611], ["Si", 0.5006, 0.3338, 0.5622], ["Si", 0.667, 0.6656, 0.5623], ["Si", 0.834, 0.0002, 0.5612], ["Si", 0.6667, 0.1667, 0.5613], ["Si", 0.8319, 0.4995, 0.562], ["Si", 0.0007, 0.8341, 0.562], ["Si", 0.0003, 0.3335, 0.5609], ["C", 0.1667, 0.5, 0.5474], ["C", 0.3333, 0.8333, 0.5474], ["C", 0.1667, 1.0, 0.5474], ["C", 0.3333, 0.3333, 0.5474], ["C", 0.5, 0.6667, 0.5474], ["C", 0.5, 0.1667, 0.5474], ["C", 0.6667, 0.5, 0.5474], ["C", 0.8333, 0.8333, 0.5474], ["C", 0.6667, 1.0, 0.5474], ["C", 0.8333, 0.3333, 0.5474], ["C", 0.0, 0.6667, 0.5474], ["C", 0.0, 0.1667, 0.5474], ["Si", 0.1667, 0.5, 0.5046], ["Si", 0.3333, 0.8333, 0.5046], ["Si", 0.1667, 1.0, 0.5046], ["Si", 0.3333, 0.3333, 0.5046], ["Si", 0.5, 0.6667, 0.5046], ["Si", 0.5, 0.1667, 0.5046], ["Si", 0.6667, 0.5, 0.5046], ["Si", 0.8333, 0.8333, 0.5046], ["Si", 0.6667, 1.0, 0.5046], ["Si", 0.8333, 0.3333, 0.5046], ["Si", 0.0, 0.6667, 0.5046], ["Si", 0.0, 0.1667, 0.5046], ["C", 0.1667, 0.6667, 0.4904], ["C", 0.3333, 0.0, 0.4904], ["C", 0.1667, 0.1667, 0.4904], ["C", 0.3333, 0.5, 0.4904], ["C", 0.5, 0.8333, 0.4904], ["C", 0.5, 0.3333, 0.4904], ["C", 0.6667, 0.6667, 0.4904], ["C", 0.8333, 0.0, 0.4904], ["C", 0.6667, 0.1667, 0.4904], ["C", 0.8333, 0.5, 0.4904], ["C", 0.0, 0.8333, 0.4904], ["C", 0.0, 0.3333, 0.4904], ["Si", 0.1667, 0.6667, 0.4478], ["Si", 0.3333, 0.0, 0.4478], ["Si", 0.1667, 0.1667, 0.4478], ["Si", 0.3333, 0.5, 0.4478], ["Si", 0.5, 0.8333, 0.4478], ["Si", 0.5, 0.3333, 0.4478], ["Si", 0.6667, 0.6667, 0.4478], ["Si", 0.8333, 0.0, 0.4478], ["Si", 0.6667, 0.1667, 0.4478], ["Si", 0.8333, 0.5, 0.4478], ["Si", 0.0, 0.8333, 0.4478], ["Si", 0.0, 0.3333, 0.4478], ["C", 1.0, 0.5, 0.4338], ["C", 0.1667, 0.8333, 0.4338], ["C", 0.0, 0.0, 0.4338], ["C", 0.1667, 0.3333, 0.4338], ["C", 0.3333, 0.6667, 0.4338], ["C", 0.3333, 0.1667, 0.4338], ["C", 0.5, 0.5, 0.4338], ["C", 0.6667, 0.8333, 0.4338], ["C", 0.5, 1.0, 0.4338], ["C", 0.6667, 0.3333, 0.4338], ["C", 0.8333, 0.6667, 0.4338], ["C", 0.8333, 0.1667, 0.4338], ["Si", 1.0, 0.5, 0.391], ["Si", 0.1667, 0.8333, 0.391], ["Si", 0.0, 0.0, 0.391], ["Si", 0.1667, 0.3333, 0.391], ["Si", 0.3333, 0.6667, 0.391], ["Si", 0.3333, 0.1667, 0.391], ["Si", 0.5, 0.5, 0.391], ["Si", 0.6667, 0.8333, 0.391], ["Si", 0.5, 1.0, 0.391], ["Si", 0.6667, 0.3333, 0.391], ["Si", 0.8333, 0.6667, 0.391], ["Si", 0.8333, 0.1667, 0.391], ["C", 0.1667, 0.6667, 0.3768], ["C", 0.3333, 0.0, 0.3768], ["C", 0.1667, 0.1667, 0.3768], ["C", 0.3333, 0.5, 0.3768], ["C", 0.5, 0.8333, 0.3768], ["C", 0.5, 0.3333, 0.3768], ["C", 0.6667, 0.6667, 0.3768], ["C", 0.8333, 0.0, 0.3768], ["C", 0.6667, 0.1667, 0.3768], ["C", 0.8333, 0.5, 0.3768], ["C", 0.0, 0.8333, 0.3768], ["C", 0.0, 0.3333, 0.3768], ["H", 0.1667, 0.6667, 0.3527], ["H", 0.3333, 0.0, 0.3527], ["H", 0.1667, 0.1667, 0.3527], ["H", 0.3333, 0.5, 0.3527], ["H", 0.5, 0.8333, 0.3527], ["H", 0.5, 0.3333, 0.3527], ["H", 0.6667, 0.6667, 0.3527], ["H", 0.8333, 0.0, 0.3527], ["H", 0.6667, 0.1667, 0.3527], ["H", 0.8333, 0.5, 0.3527], ["H", 0.0, 0.8333, 0.3527], ["H", 0.0, 0.3333, 0.3527], ["Si", 0.0015, 0.5092, 0.9991], ["Si", 0.1661, 0.8386, 0.999], ["Si", 0.0082, 0.0113, 0.0008], ["Si", 0.1674, 0.3384, 0.9995], ["Si", 0.3343, 0.6752, 0.0003], ["Si", 0.3319, 0.1709, 0.0006], ["Si", 0.5014, 0.5108, 0.0016], ["Si", 0.6663, 0.8409, 0.9978], ["Si", 0.5005, 0.0068, 0.9984], ["Si", 0.6658, 0.3416, 0.0004], ["Si", 0.8355, 0.6839, 0.9998], ["Si", 0.8335, 0.1788, 0.9974], ["C", 0.1669, 0.6735, 0.014], ["C", 0.3334, 0.0044, 0.0134], ["C", 0.1699, 0.1747, 0.0156], ["C", 0.3333, 0.5067, 0.014], ["C", 0.5025, 0.8415, 0.0136], ["C", 0.5, 0.3403, 0.0142], ["C", 0.6674, 0.6758, 0.0143], ["C", 0.8356, 0.0091, 0.0117], ["C", 0.6666, 0.1745, 0.0135], ["C", 0.833, 0.5099, 0.0127], ["C", 0.0031, 0.8419, 0.0149], ["C", 0.0004, 0.3408, 0.0132], ["Si", 0.1666, 0.6678, 0.0565], ["Si", 0.3331, 0.0002, 0.0563], ["Si", 0.1671, 0.1677, 0.0573], ["Si", 0.333, 0.5009, 0.0567], ["Si", 0.5008, 0.835, 0.0563], ["Si", 0.5, 0.3342, 0.057], ["Si", 0.667, 0.6686, 0.0568], ["Si", 0.8335, 0.0019, 0.0557], ["Si", 0.6668, 0.1678, 0.0563], ["Si", 0.8333, 0.5018, 0.0563], ["Si", 0.0007, 0.8347, 0.057], ["Si", 0.9998, 0.3343, 0.0561], ["C", 0.1667, 0.5, 0.0709], ["C", 0.3333, 0.8333, 0.0709], ["C", 0.1667, 1.0, 0.0709], ["C", 0.3333, 0.3333, 0.0709], ["C", 0.5, 0.6667, 0.0709], ["C", 0.5, 0.1667, 0.0709], ["C", 0.6667, 0.5, 0.0709], ["C", 0.8333, 0.8333, 0.0709], ["C", 0.6667, 1.0, 0.0709], ["C", 0.8333, 0.3333, 0.0709], ["C", 0.0, 0.6667, 0.0709], ["C", 0.0, 0.1667, 0.0709], ["Si", 0.1667, 0.5, 0.1136], ["Si", 0.3333, 0.8333, 0.1136], ["Si", 0.1667, 1.0, 0.1136], ["Si", 0.3333, 0.3333, 0.1136], ["Si", 0.5, 0.6667, 0.1136], ["Si", 0.5, 0.1667, 0.1136], ["Si", 0.6667, 0.5, 0.1136], ["Si", 0.8333, 0.8333, 0.1136], ["Si", 0.6667, 1.0, 0.1136], ["Si", 0.8333, 0.3333, 0.1136], ["Si", 0.0, 0.6667, 0.1136], ["Si", 0.0, 0.1667, 0.1136], ["C", 0.1667, 0.6667, 0.1278], ["C", 0.3333, 0.0, 0.1278], ["C", 0.1667, 0.1667, 0.1278], ["C", 0.3333, 0.5, 0.1278], ["C", 0.5, 0.8333, 0.1278], ["C", 0.5, 0.3333, 0.1278], ["C", 0.6667, 0.6667, 0.1278], ["C", 0.8333, 0.0, 0.1278], ["C", 0.6667, 0.1667, 0.1278], ["C", 0.8333, 0.5, 0.1278], ["C", 0.0, 0.8333, 0.1278], ["C", 0.0, 0.3333, 0.1278], ["Si", 0.1667, 0.6667, 0.1704], ["Si", 0.3333, 0.0, 0.1704], ["Si", 0.1667, 0.1667, 0.1704], ["Si", 0.3333, 0.5, 0.1704], ["Si", 0.5, 0.8333, 0.1704], ["Si", 0.5, 0.3333, 0.1704], ["Si", 0.6667, 0.6667, 0.1704], ["Si", 0.8333, 0.0, 0.1704], ["Si", 0.6667, 0.1667, 0.1704], ["Si", 0.8333, 0.5, 0.1704], ["Si", 0.0, 0.8333, 0.1704], ["Si", 0.0, 0.3333, 0.1704], ["C", 1.0, 0.5, 0.1845], ["C", 0.1667, 0.8333, 0.1845], ["C", 0.0, 0.0, 0.1845], ["C", 0.1667, 0.3333, 0.1845], ["C", 0.3333, 0.6667, 0.1845], ["C", 0.3333, 0.1667, 0.1845], ["C", 0.5, 0.5, 0.1845], ["C", 0.6667, 0.8333, 0.1845], ["C", 0.5, 1.0, 0.1845], ["C", 0.6667, 0.3333, 0.1845], ["C", 0.8333, 0.6667, 0.1845], ["C", 0.8333, 0.1667, 0.1845], ["Si", 1.0, 0.5, 0.2272], ["Si", 0.1667, 0.8333, 0.2272], ["Si", 0.0, 0.0, 0.2272], ["Si", 0.1667, 0.3333, 0.2272], ["Si", 0.3333, 0.6667, 0.2272], ["Si", 0.3333, 0.1667, 0.2272], ["Si", 0.5, 0.5, 0.2272], ["Si", 0.6667, 0.8333, 0.2272], ["Si", 0.5, 1.0, 0.2272], ["Si", 0.6667, 0.3333, 0.2272], ["Si", 0.8333, 0.6667, 0.2272], ["Si", 0.8333, 0.1667, 0.2272], ["C", 0.1667, 0.6667, 0.2414], ["C", 0.3333, 0.0, 0.2414], ["C", 0.1667, 0.1667, 0.2414], ["C", 0.3333, 0.5, 0.2414], ["C", 0.5, 0.8333, 0.2414], ["C", 0.5, 0.3333, 0.2414], ["C", 0.6667, 0.6667, 0.2414], ["C", 0.8333, 0.0, 0.2414], ["C", 0.6667, 0.1667, 0.2414], ["C", 0.8333, 0.5, 0.2414], ["C", 0.0, 0.8333, 0.2414], ["C", 0.0, 0.3333, 0.2414], ["H", 0.1667, 0.6667, 0.2656], ["H", 0.3333, 0.0, 0.2656], ["H", 0.1667, 0.1667, 0.2656], ["H", 0.3333, 0.5, 0.2656], ["H", 0.5, 0.8333, 0.2656], ["H", 0.5, 0.3333, 0.2656], ["H", 0.6667, 0.6667, 0.2656], ["H", 0.8333, 0.0, 0.2656], ["H", 0.6667, 0.1667, 0.2656], ["H", 0.8333, 0.5, 0.2656], ["H", 0.0, 0.8333, 0.2656], ["H", 0.0, 0.3333, 0.2656], ["O", 0.4252, 0.187, 0.7066], ["O", 0.5806, 0.9876, 0.752], ["O", 0.1986, 0.9054, 0.8525], ["Al", 0.4417, 0.6504, 0.7271], ["O", 0.2258, 0.4293, 0.8731], ["Al", 0.4817, 0.3367, 0.9485], ["O", 0.5168, 0.3902, 0.7631], ["O", 0.688, 0.3144, 0.8574], ["Be", 0.9213, 0.3466, 0.7622], ["Be", 0.9478, 0.6217, 0.782], ["Al", 0.7023, 0.8953, 0.7968], ["O", 0.4169, 0.6501, 0.9076], ["O", 0.5829, 0.2202, 0.7872], ["O", 0.9225, 0.1585, 0.8683], ["O", 0.8859, 0.0054, 0.8093], ["O", 0.1752, 0.6218, 0.9071], ["O", 0.5018, 0.0117, 0.9621], ["Be", 0.128, 0.1811, 0.9469], ["O", 0.5683, 0.6426, 0.7507], ["Al", 0.1421, 0.3635, 0.7196], ["Be", 0.1498, 0.1045, 0.798], ["Be", 0.8352, 0.5996, 0.7229], ["Al", 0.5061, 0.5768, 0.926], ["Al", 0.2547, 0.1437, 0.6896], ["O", 0.6675, 0.8429, 0.6535], ["O", 0.3352, 0.4602, 0.795], ["O", 0.9979, 0.484, 0.8567], ["Be", 0.2872, 0.5971, 0.8837], ["Al", 0.5121, 0.5377, 0.7865], ["Al", 0.3639, 0.7184, 0.816], ["O", 0.8531, 0.1879, 0.6539], ["Be", 0.3261, 0.4925, 0.6687], ["O", 0.5402, 0.7334, 0.8048], ["O", 0.5081, 0.5061, 0.9638], ["O", 0.1002, 0.4434, 0.7531], ["Al", 0.0132, 0.8554, 0.9435], ["O", 0.847, 0.73, 0.9635], ["O", 0.1661, 0.3206, 0.9635], ["O", 0.8685, 0.0259, 0.7038], ["O", 0.4509, 0.0731, 0.8607], ["O", 0.3443, 0.7349, 0.8558], ["Al", 0.8357, 0.332, 0.6817], ["O", 0.1526, 0.2174, 0.7036], ["O", 0.9131, 0.9088, 0.9159], ["O", 0.6084, 0.1699, 0.912], ["O", 0.6625, 0.8293, 0.9612], ["O", 0.3729, 0.9345, 0.7079], ["Al", 0.5122, 0.8298, 0.6687], ["Al", 0.9923, 0.1816, 0.6773], ["O", 0.4315, 0.3187, 0.86], ["O", 0.984, 0.322, 0.7002], ["Be", 0.4536, 0.8749, 0.7297], ["O", 0.4633, 0.4917, 0.6561], ["O", 0.9929, 0.5151, 0.9628], ["Al", 0.7574, 0.7466, 0.7466], ["O", 0.6626, 0.2981, 0.6574], ["O", 0.1807, 0.5757, 0.8087], ["O", 0.9769, 0.4841, 0.6543], ["Al", 0.6112, 0.4316, 0.849], ["O", 0.3199, 0.0452, 0.7587], ["O", 0.8666, 0.4184, 0.9117], ["Al", 0.1585, 0.6388, 0.7408], ["Al", 0.1543, 0.3928, 0.7924], ["O", 0.8039, 0.6118, 0.7597], ["Al", 0.0183, 0.5832, 0.9268], ["O", 0.3844, 0.8982, 0.9097], ["O", 0.8225, 0.1982, 0.9609], ["O", 0.9239, 0.8672, 0.8615], ["O", 0.3104, 0.5059, 0.706], ["O", 0.3539, 0.6672, 0.6548], ["O", 0.8676, 0.4401, 0.7776], ["Al", 0.2168, 0.8912, 0.783], ["O", 0.0894, 0.9344, 0.7994], ["O", 0.0979, 0.7245, 0.7654], ["Be", 0.5853, 0.1838, 0.8777], ["Al", 0.7528, 0.2801, 0.938], ["Be", 0.3646, 0.0509, 0.7262], ["Al", 0.6887, 0.4207, 0.7799], ["Al", 0.5369, 0.1425, 0.6821], ["O", 0.6936, 0.169, 0.7034], ["O", 0.3286, 0.1514, 0.6542], ["O", 0.6493, 0.3416, 0.9611], ["O", 0.9992, 0.0235, 0.6562], ["O", 0.1505, 0.8342, 0.9619], ["O", 0.3389, 0.1829, 0.9633], ["Be", 0.7594, 0.7956, 0.9415], ["Al", 0.3346, 0.7322, 0.9283], ["O", 0.9784, 0.7162, 0.9134], ["O", 0.6845, 0.6788, 0.9153], ["O", 0.3444, 0.72, 0.7463], ["O", 0.5047, 0.9909, 0.6553], ["O", 0.8721, 0.6861, 0.6565], ["Be", 0.9361, 0.0915, 0.7746], ["Al", 0.9419, 0.9105, 0.6913], ["O", 0.633, 0.4994, 0.8114], ["O", 0.1319, 0.9565, 0.6994], ["O", 0.3343, 0.6781, 0.9641], ["O", 0.5358, 0.8155, 0.707], ["Al", 0.7515, 0.068, 0.7283], ["O", 0.7645, 0.5701, 0.8697], ["Al", 0.4187, 0.2164, 0.7774], ["O", 0.1059, 0.1965, 0.7779], ["Al", 0.8412, 0.7362, 0.8925], ["O", 0.9798, 0.6646, 0.818], ["O", 0.0063, 0.3, 0.8195], ["O", 0.8663, 0.1832, 0.7586], ["Al", 0.3372, 0.8867, 0.8707], ["O", 0.4333, 0.3897, 0.9145], ["O", 0.3114, 0.1666, 0.8091], ["Al", 0.0512, 0.3496, 0.8588], ["Al", 0.8584, 0.1265, 0.8301], ["Be", 0.4951, 0.028, 0.9289], ["O", 0.1374, 0.1824, 0.9122], ["Be", 0.0554, 0.5766, 0.8272], ["Al", 0.0087, 0.0476, 0.8855], ["O", 0.042, 0.0232, 0.9639], ["O", 0.1202, 0.6893, 0.7057], ["O", 0.169, 0.1393, 0.861], ["O", 0.6756, 0.0374, 0.8141], ["Al", 0.5511, 0.0423, 0.7882], ["Al", 0.0289, 0.8375, 0.8346], ["Al", 0.2849, 0.3037, 0.8864], ["Be", 0.2078, 0.8538, 0.6926], ["O", 0.8497, 0.4956, 0.7023], ["Al", 0.9898, 0.6322, 0.6754], ["O", 0.3733, 0.8885, 0.7997], ["Al", 0.3186, 0.1235, 0.8478], ["Al", 0.8408, 0.4569, 0.8748], ["O", 0.7912, 0.9125, 0.7607], ["O", 0.1593, 0.8039, 0.6566], ["O", 0.1692, 0.3479, 0.6542], ["O", 0.8416, 0.7482, 0.7128]]}, "structure_after_r2scan": {"lattice_angstrom": [[9.228, 5.328, 0.0], [-9.228, 5.328, 0.0], [0.0, 0.0, 44.325]], "sites_fractional": [["Si", 0.9953, 0.4913, 0.617], ["Si", 0.1654, 0.8241, 0.62], ["Si", 0.9998, 0.0002, 0.6179], ["Si", 0.1678, 0.3343, 0.6174], ["Si", 0.333, 0.661, 0.6172], ["Si", 0.3314, 0.1615, 0.6184], ["Si", 0.4957, 0.496, 0.6201], ["Si", 0.6682, 0.8317, 0.6173], ["Si", 0.4996, 0.9958, 0.617], ["Si", 0.6637, 0.3263, 0.6191], ["Si", 0.8378, 0.6698, 0.6204], ["Si", 0.8345, 0.1644, 0.6169], ["C", 0.1644, 0.66, 0.6044], ["C", 0.3312, 0.9939, 0.6049], ["C", 0.1668, 0.1653, 0.6045], ["C", 0.3335, 0.4978, 0.6029], ["C", 0.499, 0.8302, 0.6034], ["C", 0.4992, 0.3299, 0.6054], ["C", 0.6678, 0.6631, 0.6058], ["C", 0.8341, 0.9981, 0.6034], ["C", 0.6663, 0.1631, 0.6039], ["C", 0.8299, 0.4978, 0.6053], ["C", 0.0029, 0.8338, 0.6051], ["C", 0.9996, 0.3301, 0.6029], ["Si", 0.1663, 0.6654, 0.5616], ["Si", 0.3323, 0.9984, 0.5617], ["Si", 0.1667, 0.1665, 0.5616], ["Si", 0.3333, 0.4996, 0.5611], ["Si", 0.4996, 0.8327, 0.5611], ["Si", 0.5001, 0.3331, 0.5621], ["Si", 0.667, 0.6654, 0.5622], ["Si", 0.8336, 0.9997, 0.5611], ["Si", 0.6665, 0.1661, 0.5612], ["Si", 0.8318, 0.4998, 0.562], ["Si", 0.0006, 0.8336, 0.562], ["Si", 0.0003, 0.3331, 0.5609], ["C", 0.1667, 0.5, 0.5474], ["C", 0.3333, 0.8333, 0.5474], ["C", 0.1667, 1.0, 0.5474], ["C", 0.3333, 0.3333, 0.5474], ["C", 0.5, 0.6667, 0.5474], ["C", 0.5, 0.1667, 0.5474], ["C", 0.6667, 0.5, 0.5474], ["C", 0.8333, 0.8333, 0.5474], ["C", 0.6667, 1.0, 0.5474], ["C", 0.8333, 0.3333, 0.5474], ["C", 0.0, 0.6667, 0.5474], ["C", 0.0, 0.1667, 0.5474], ["Si", 0.1667, 0.5, 0.5046], ["Si", 0.3333, 0.8333, 0.5046], ["Si", 0.1667, 1.0, 0.5046], ["Si", 0.3333, 0.3333, 0.5046], ["Si", 0.5, 0.6667, 0.5046], ["Si", 0.5, 0.1667, 0.5046], ["Si", 0.6667, 0.5, 0.5046], ["Si", 0.8333, 0.8333, 0.5046], ["Si", 0.6667, 1.0, 0.5046], ["Si", 0.8333, 0.3333, 0.5046], ["Si", 0.0, 0.6667, 0.5046], ["Si", 0.0, 0.1667, 0.5046], ["C", 0.1667, 0.6667, 0.4904], ["C", 0.3333, 0.0, 0.4904], ["C", 0.1667, 0.1667, 0.4904], ["C", 0.3333, 0.5, 0.4904], ["C", 0.5, 0.8333, 0.4904], ["C", 0.5, 0.3333, 0.4904], ["C", 0.6667, 0.6667, 0.4904], ["C", 0.8333, 0.0, 0.4904], ["C", 0.6667, 0.1667, 0.4904], ["C", 0.8333, 0.5, 0.4904], ["C", 0.0, 0.8333, 0.4904], ["C", 0.0, 0.3333, 0.4904], ["Si", 0.1667, 0.6667, 0.4478], ["Si", 0.3333, 0.0, 0.4478], ["Si", 0.1667, 0.1667, 0.4478], ["Si", 0.3333, 0.5, 0.4478], ["Si", 0.5, 0.8333, 0.4478], ["Si", 0.5, 0.3333, 0.4478], ["Si", 0.6667, 0.6667, 0.4478], ["Si", 0.8333, 0.0, 0.4478], ["Si", 0.6667, 0.1667, 0.4478], ["Si", 0.8333, 0.5, 0.4478], ["Si", 0.0, 0.8333, 0.4478], ["Si", 0.0, 0.3333, 0.4478], ["C", 1.0, 0.5, 0.4338], ["C", 0.1667, 0.8333, 0.4338], ["C", 0.0, 0.0, 0.4338], ["C", 0.1667, 0.3333, 0.4338], ["C", 0.3333, 0.6667, 0.4338], ["C", 0.3333, 0.1667, 0.4338], ["C", 0.5, 0.5, 0.4338], ["C", 0.6667, 0.8333, 0.4338], ["C", 0.5, 1.0, 0.4338], ["C", 0.6667, 0.3333, 0.4338], ["C", 0.8333, 0.6667, 0.4338], ["C", 0.8333, 0.1667, 0.4338], ["Si", 1.0, 0.5, 0.391], ["Si", 0.1667, 0.8333, 0.391], ["Si", 0.0, 0.0, 0.391], ["Si", 0.1667, 0.3333, 0.391], ["Si", 0.3333, 0.6667, 0.391], ["Si", 0.3333, 0.1667, 0.391], ["Si", 0.5, 0.5, 0.391], ["Si", 0.6667, 0.8333, 0.391], ["Si", 0.5, 1.0, 0.391], ["Si", 0.6667, 0.3333, 0.391], ["Si", 0.8333, 0.6667, 0.391], ["Si", 0.8333, 0.1667, 0.391], ["C", 0.1667, 0.6667, 0.3768], ["C", 0.3333, 0.0, 0.3768], ["C", 0.1667, 0.1667, 0.3768], ["C", 0.3333, 0.5, 0.3768], ["C", 0.5, 0.8333, 0.3768], ["C", 0.5, 0.3333, 0.3768], ["C", 0.6667, 0.6667, 0.3768], ["C", 0.8333, 0.0, 0.3768], ["C", 0.6667, 0.1667, 0.3768], ["C", 0.8333, 0.5, 0.3768], ["C", 0.0, 0.8333, 0.3768], ["C", 0.0, 0.3333, 0.3768], ["H", 0.1667, 0.6667, 0.3527], ["H", 0.3333, 0.0, 0.3527], ["H", 0.1667, 0.1667, 0.3527], ["H", 0.3333, 0.5, 0.3527], ["H", 0.5, 0.8333, 0.3527], ["H", 0.5, 0.3333, 0.3527], ["H", 0.6667, 0.6667, 0.3527], ["H", 0.8333, 0.0, 0.3527], ["H", 0.6667, 0.1667, 0.3527], ["H", 0.8333, 0.5, 0.3527], ["H", 0.0, 0.8333, 0.3527], ["H", 0.0, 0.3333, 0.3527], ["Si", 0.0013, 0.5035, 0.9999], ["Si", 0.166, 0.8337, 1.0], ["Si", 0.0066, 0.0047, 0.0014], ["Si", 0.1656, 0.3321, 0.9992], ["Si", 0.3333, 0.6699, 0.0003], ["Si", 0.3292, 0.1657, 0.0014], ["Si", 0.5003, 0.5055, 0.0016], ["Si", 0.666, 0.8354, 0.9979], ["Si", 0.4987, 0.0013, 0.9986], ["Si", 0.6655, 0.3354, 0.0007], ["Si", 0.834, 0.6769, 0.0008], ["Si", 0.8326, 0.1723, 0.998], ["C", 0.1668, 0.6687, 0.0144], ["C", 0.333, 0.0009, 0.0137], ["C", 0.1681, 0.1699, 0.016], ["C", 0.3323, 0.5018, 0.0138], ["C", 0.5015, 0.8369, 0.0134], ["C", 0.4993, 0.3356, 0.014], ["C", 0.6657, 0.6703, 0.0145], ["C", 0.8347, 0.0039, 0.012], ["C", 0.6654, 0.1689, 0.0136], ["C", 0.8321, 0.5044, 0.0129], ["C", 0.0018, 0.8362, 0.0155], ["C", 0.9998, 0.3356, 0.0134], ["Si", 0.1667, 0.667, 0.0567], ["Si", 0.333, 0.9996, 0.0565], ["Si", 0.1667, 0.1671, 0.0574], ["Si", 0.3327, 0.5001, 0.0565], ["Si", 0.5006, 0.8342, 0.0561], ["Si", 0.4998, 0.3334, 0.057], ["Si", 0.6664, 0.6677, 0.0569], ["Si", 0.8333, 0.0009, 0.0557], ["Si", 0.6664, 0.1668, 0.0564], ["Si", 0.833, 0.5007, 0.0564], ["Si", 0.0006, 0.8338, 0.0572], ["Si", 1.0, 0.3333, 0.0561], ["C", 0.1667, 0.5, 0.0709], ["C", 0.3333, 0.8333, 0.0709], ["C", 0.1667, 1.0, 0.0709], ["C", 0.3333, 0.3333, 0.0709], ["C", 0.5, 0.6667, 0.0709], ["C", 0.5, 0.1667, 0.0709], ["C", 0.6667, 0.5, 0.0709], ["C", 0.8333, 0.8333, 0.0709], ["C", 0.6667, 1.0, 0.0709], ["C", 0.8333, 0.3333, 0.0709], ["C", 0.0, 0.6667, 0.0709], ["C", 0.0, 0.1667, 0.0709], ["Si", 0.1667, 0.5, 0.1136], ["Si", 0.3333, 0.8333, 0.1136], ["Si", 0.1667, 1.0, 0.1136], ["Si", 0.3333, 0.3333, 0.1136], ["Si", 0.5, 0.6667, 0.1136], ["Si", 0.5, 0.1667, 0.1136], ["Si", 0.6667, 0.5, 0.1136], ["Si", 0.8333, 0.8333, 0.1136], ["Si", 0.6667, 1.0, 0.1136], ["Si", 0.8333, 0.3333, 0.1136], ["Si", 0.0, 0.6667, 0.1136], ["Si", 0.0, 0.1667, 0.1136], ["C", 0.1667, 0.6667, 0.1278], ["C", 0.3333, 0.0, 0.1278], ["C", 0.1667, 0.1667, 0.1278], ["C", 0.3333, 0.5, 0.1278], ["C", 0.5, 0.8333, 0.1278], ["C", 0.5, 0.3333, 0.1278], ["C", 0.6667, 0.6667, 0.1278], ["C", 0.8333, 0.0, 0.1278], ["C", 0.6667, 0.1667, 0.1278], ["C", 0.8333, 0.5, 0.1278], ["C", 0.0, 0.8333, 0.1278], ["C", 0.0, 0.3333, 0.1278], ["Si", 0.1667, 0.6667, 0.1704], ["Si", 0.3333, 0.0, 0.1704], ["Si", 0.1667, 0.1667, 0.1704], ["Si", 0.3333, 0.5, 0.1704], ["Si", 0.5, 0.8333, 0.1704], ["Si", 0.5, 0.3333, 0.1704], ["Si", 0.6667, 0.6667, 0.1704], ["Si", 0.8333, 0.0, 0.1704], ["Si", 0.6667, 0.1667, 0.1704], ["Si", 0.8333, 0.5, 0.1704], ["Si", 0.0, 0.8333, 0.1704], ["Si", 0.0, 0.3333, 0.1704], ["C", 1.0, 0.5, 0.1845], ["C", 0.1667, 0.8333, 0.1845], ["C", 0.0, 0.0, 0.1845], ["C", 0.1667, 0.3333, 0.1845], ["C", 0.3333, 0.6667, 0.1845], ["C", 0.3333, 0.1667, 0.1845], ["C", 0.5, 0.5, 0.1845], ["C", 0.6667, 0.8333, 0.1845], ["C", 0.5, 1.0, 0.1845], ["C", 0.6667, 0.3333, 0.1845], ["C", 0.8333, 0.6667, 0.1845], ["C", 0.8333, 0.1667, 0.1845], ["Si", 1.0, 0.5, 0.2272], ["Si", 0.1667, 0.8333, 0.2272], ["Si", 0.0, 0.0, 0.2272], ["Si", 0.1667, 0.3333, 0.2272], ["Si", 0.3333, 0.6667, 0.2272], ["Si", 0.3333, 0.1667, 0.2272], ["Si", 0.5, 0.5, 0.2272], ["Si", 0.6667, 0.8333, 0.2272], ["Si", 0.5, 1.0, 0.2272], ["Si", 0.6667, 0.3333, 0.2272], ["Si", 0.8333, 0.6667, 0.2272], ["Si", 0.8333, 0.1667, 0.2272], ["C", 0.1667, 0.6667, 0.2414], ["C", 0.3333, 0.0, 0.2414], ["C", 0.1667, 0.1667, 0.2414], ["C", 0.3333, 0.5, 0.2414], ["C", 0.5, 0.8333, 0.2414], ["C", 0.5, 0.3333, 0.2414], ["C", 0.6667, 0.6667, 0.2414], ["C", 0.8333, 0.0, 0.2414], ["C", 0.6667, 0.1667, 0.2414], ["C", 0.8333, 0.5, 0.2414], ["C", 0.0, 0.8333, 0.2414], ["C", 0.0, 0.3333, 0.2414], ["H", 0.1667, 0.6667, 0.2656], ["H", 0.3333, 0.0, 0.2656], ["H", 0.1667, 0.1667, 0.2656], ["H", 0.3333, 0.5, 0.2656], ["H", 0.5, 0.8333, 0.2656], ["H", 0.5, 0.3333, 0.2656], ["H", 0.6667, 0.6667, 0.2656], ["H", 0.8333, 0.0, 0.2656], ["H", 0.6667, 0.1667, 0.2656], ["H", 0.8333, 0.5, 0.2656], ["H", 0.0, 0.8333, 0.2656], ["H", 0.0, 0.3333, 0.2656], ["O", 0.4128, 0.1598, 0.7072], ["O", 0.5734, 0.9699, 0.7499], ["O", 0.2023, 0.8832, 0.8477], ["Al", 0.4454, 0.6309, 0.7269], ["O", 0.2248, 0.4033, 0.8736], ["Al", 0.4811, 0.3258, 0.9491], ["O", 0.5235, 0.3617, 0.7625], ["O", 0.6847, 0.2918, 0.8575], ["Be", 0.9169, 0.3234, 0.7591], ["Be", 0.9479, 0.5985, 0.7824], ["Al", 0.7005, 0.8484, 0.8021], ["O", 0.4135, 0.6312, 0.9074], ["O", 0.5805, 0.1903, 0.7893], ["O", 0.9266, 0.1275, 0.8706], ["O", 0.8555, 0.9113, 0.8234], ["O", 0.1691, 0.5955, 0.907], ["O", 0.4973, 0.0051, 0.9621], ["Be", 0.1504, 0.1687, 0.9491], ["O", 0.5721, 0.6223, 0.7506], ["Al", 0.1409, 0.3495, 0.7178], ["Be", 0.1404, 0.0692, 0.7948], ["Be", 0.829, 0.5792, 0.7238], ["Al", 0.5066, 0.5616, 0.9256], ["Al", 0.2428, 0.1191, 0.6898], ["O", 0.664, 0.84, 0.6536], ["O", 0.3235, 0.4163, 0.7862], ["O", 0.9916, 0.4469, 0.8561], ["Be", 0.2811, 0.5701, 0.884], ["Al", 0.5062, 0.5051, 0.7851], ["Al", 0.3586, 0.6892, 0.8163], ["O", 0.8498, 0.1785, 0.6538], ["Be", 0.3261, 0.4809, 0.6682], ["O", 0.5276, 0.69, 0.8059], ["O", 0.5066, 0.4956, 0.9636], ["O", 0.0938, 0.4188, 0.7518], ["Al", 0.0122, 0.8399, 0.9456], ["O", 0.844, 0.718, 0.9646], ["O", 0.1645, 0.3079, 0.9635], ["O", 0.8541, 0.001, 0.7033], ["O", 0.4482, 0.0504, 0.8602], ["O", 0.3372, 0.7085, 0.8557], ["Al", 0.8327, 0.3206, 0.6807], ["O", 0.1427, 0.1969, 0.7033], ["O", 0.911, 0.8904, 0.9185], ["O", 0.6011, 0.1481, 0.9117], ["O", 0.6638, 0.8222, 0.9613], ["O", 0.3566, 0.9015, 0.7086], ["Al", 0.5068, 0.8229, 0.669], ["Al", 0.9788, 0.1579, 0.6781], ["O", 0.431, 0.2964, 0.8592], ["O", 0.9784, 0.3061, 0.6996], ["Be", 0.4441, 0.8497, 0.7296], ["O", 0.4673, 0.4888, 0.6559], ["O", 0.9946, 0.5045, 0.9637], ["Al", 0.7627, 0.7298, 0.7486], ["O", 0.6608, 0.2966, 0.6565], ["O", 0.1781, 0.5376, 0.8095], ["O", 0.9711, 0.4759, 0.6541], ["Al", 0.6118, 0.4112, 0.8496], ["O", 0.3188, 0.0176, 0.7593], ["O", 0.8616, 0.3944, 0.9122], ["Al", 0.157, 0.6171, 0.7406], ["Al", 0.1461, 0.3577, 0.7921], ["O", 0.8084, 0.594, 0.7609], ["Al", 0.0137, 0.5578, 0.9273], ["O", 0.3763, 0.877, 0.9091], ["O", 0.8186, 0.1856, 0.9615], ["O", 0.949, 0.8424, 0.8672], ["O", 0.3119, 0.489, 0.7053], ["O", 0.352, 0.6623, 0.6547], ["O", 0.8655, 0.4132, 0.7768], ["Al", 0.2194, 0.8655, 0.7846], ["O", 0.0827, 0.9035, 0.7979], ["O", 0.1019, 0.6979, 0.767], ["Be", 0.5811, 0.1612, 0.8773], ["Al", 0.742, 0.2573, 0.9382], ["Be", 0.3629, 0.0246, 0.7266], ["Al", 0.688, 0.3919, 0.7812], ["Al", 0.5305, 0.1439, 0.6797], ["O", 0.6832, 0.1588, 0.7012], ["O", 0.333, 0.1466, 0.655], ["O", 0.6459, 0.328, 0.9612], ["O", 0.9933, 0.0125, 0.6558], ["O", 0.1537, 0.8278, 0.9631], ["O", 0.3299, 0.1781, 0.9638], ["Be", 0.7605, 0.7858, 0.9418], ["Al", 0.3284, 0.7113, 0.9278], ["O", 0.9767, 0.6941, 0.9164], ["O", 0.6843, 0.6649, 0.9155], ["O", 0.3425, 0.6941, 0.7459], ["O", 0.4997, 0.9856, 0.6554], ["O", 0.8721, 0.6936, 0.6578], ["Be", 0.9228, 0.0649, 0.7645], ["Al", 0.9242, 0.8764, 0.6877], ["O", 0.6289, 0.4733, 0.8114], ["O", 0.1175, 0.9327, 0.698], ["O", 0.3325, 0.6697, 0.9641], ["O", 0.5341, 0.799, 0.7068], ["Al", 0.7317, 0.05, 0.7245], ["O", 0.7652, 0.5471, 0.8708], ["Al", 0.4193, 0.1889, 0.7776], ["O", 0.078, 0.1499, 0.7767], ["Al", 0.8437, 0.7123, 0.8949], ["O", 0.977, 0.6352, 0.8185], ["O", 0.0094, 0.2542, 0.8206], ["O", 0.856, 0.1599, 0.7538], ["Al", 0.3326, 0.8638, 0.8695], ["O", 0.4391, 0.3756, 0.9141], ["O", 0.3015, 0.1428, 0.8077], ["Al", 0.0488, 0.3154, 0.8595], ["Al", 0.8681, 0.0752, 0.8324], ["Be", 0.4854, 0.0081, 0.9288], ["O", 0.1528, 0.1574, 0.9139], ["Be", 0.0525, 0.5453, 0.8276], ["Al", 0.0166, 0.0224, 0.8882], ["O", 0.0441, 0.0111, 0.9651], ["O", 0.1081, 0.6678, 0.7064], ["O", 0.1714, 0.1153, 0.862], ["O", 0.6912, 0.0087, 0.8117], ["Al", 0.5595, 0.0155, 0.7882], ["Al", 0.0205, 0.8136, 0.834], ["Al", 0.2885, 0.2798, 0.8867], ["Be", 0.1984, 0.8319, 0.693], ["O", 0.8403, 0.4788, 0.7014], ["Al", 0.9816, 0.6201, 0.6758], ["O", 0.3794, 0.8613, 0.7995], ["Al", 0.3156, 0.0996, 0.8464], ["Al", 0.8391, 0.4301, 0.8749], ["O", 0.7984, 0.8907, 0.7659], ["O", 0.1534, 0.7881, 0.6566], ["O", 0.172, 0.3448, 0.6542], ["O", 0.8366, 0.7286, 0.7139]]}, "definitions": "The barrier for holes is the channel's valence edge less the insulator's, and that for electrons is the insulator's conduction edge less the channel's. By our own rule, the glass's valence edge passes over one filled level for every 20 anions, which in oxides usually puts it 0.2 to 0.7 eV under the highest, and with nitrogen can put it further. Its conduction edge passes over up to as many empty levels that are spread over fewer than ten atoms.", "run_times": ["r²SCAN and HSE06 on the channel's crystal (8 atoms): 8 s on 16 vCPUs (Intel Xeon).", "melt, quench and vibrations of the glass with PET-MAD, 6 runs (134 atoms): 1,750 to 2,989 s each on 4 vCPUs (AMD EPYC, Intel Xeon).", "r²SCAN relaxation of the glass in the DFT code, 6 runs (134 atoms): 201 to 443 s each on 16 vCPUs (AMD EPYC, Intel Xeon).", "levels of the glass in the DFT code, once with HSE06 and twice with dielectric-dependent PBE0, 6 runs (134 atoms): 182 to 799 s each on 16 vCPUs (AMD EPYC, Intel Xeon).", "melt and quench of the insulator on the channel with PET-MAD, 10 runs (300 atoms): 717 to 1,975 s each on 16 vCPUs (AMD EPYC, Intel Xeon).", "r²SCAN relaxation of the stack in the DFT code, 10 runs (396 atoms): 125 to 589 s each on 16 vCPUs (AMD EPYC, Intel Xeon)."]}